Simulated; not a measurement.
{"formula": "Nb3Fe5Co3Al", "space_group": "P3m1", "property": "plasma frequency and Fermi velocity", "method": {"name": "r²SCAN", "program": "The DFT code and BoltzTraP2 26.3.1", "known_error": "In our tests on 28 metals, its plasma frequencies missed the measured ones by 13% in the median and were mostly too high, most of all in the magnets Fe and FeSn, at 1.7 and 2.6 times the measured."}, "notes": ["BoltzTraP2 interpolated the bands from 419 irreducible k-points. The sums over the Fermi surface are at 300 K, without spin–orbit coupling. The plasma frequency is Drude's, unscreened. All electrons are taken to have one mean free path λ, which isn't calculated. Correlations that make electrons heavier are left out.", "These are the figures of the magnetic order that is given, and can change much with that order.", "The remaining notes are on the crystal's structure and ground state.", "r²SCAN puts the magnetic metals Cr, Fe and Co too low in energy beside many of their compounds, so one that has been made can seem unstable, most of all where that element is among its competing phases.", "r²SCAN can give a metal moments that are too large, or that the real one lacks, and can choose the wrong order."], "values": {"plasma_frequency_eV": 1.77, "rms_fermi_velocity_1e5_m_per_s": 1.26, "resistivity_times_mean_free_path_1e-16_ohm_m2": 21.9, "lowest_plasma_frequency_eV": 1.73, "highest_plasma_frequency_eV": 1.78, "resistivity_times_mean_free_path_along_best_axis_1e-16_ohm_m2": 21.4, "resistivity_times_mean_free_path_along_worst_axis_1e-16_ohm_m2": 22.8, "spin_polarisation_of_current_percent": 24}, "structure": {"cell": {"a": 4.838, "c": 7.752}, "sites": [["Nb", "1a", 0, 0, 0], ["Nb", "1a", 0, 0, 0.3809], ["Nb", "1b", "1/3", "2/3", 0.506], ["Fe", "1c", "2/3", "1/3", 0.426], ["Fe", "1c", "2/3", "1/3", 0.9483], ["Fe", "3d", 0.8344, 0.1656, 0.6913], ["Co", "3d", 0.4939, 0.5061, 0.188], ["Al", "1b", "1/3", "2/3", 0.8822]], "relaxed_in": "r²SCAN", "starting_structure": "a calculated one, made by putting other elements into a structure from the Materials Project or the Crystallography Open Database and relaxing it with the learned potential PET-OMat"}, "ground_state": {"method": "r²SCAN", "program": "dft", "energy_above_hull_meV_per_atom": 118, "magnetic_order": "ferrimagnetic"}, "notes_on_the_results": {"notes": ["The plasma frequency is 1.78 eV in the ab plane and 1.73 along c, with a root mean square of 1.77.", "The resistivity times λ is 21.4 × 10⁻¹⁶ Ω m² in the ab plane and 22.8 along c, with a harmonic mean of 21.9.", "The mean plasma frequency is 1.39 eV for the majority spin and 1.09 eV for the minority spin, which add in squares. In these sums the two spins have 0.50 and 0.49 states per eV and atom, with root-mean-square velocities of 1.40 and 1.10 × 10⁵ m/s. With one relaxation time, the current's spin polarisation is 24%, in favour of the majority spin."]}, "run_times": {"this_property": ["r²SCAN single point with band energies, 6 runs (12 atoms, 800 k-points, spin-polarised): from 38 s (bands at 173 k-points) to 86 s (bands at 320 k-points) on 16 vCPUs (AMD EPYC), summing to 5.8 min.", "BoltzTraP2, band interpolation and Boltzmann transport, 3 runs (12 atoms, 17 bands): from 6 s (69 irreducible k-points) to 9 s (419 irreducible k-points) on 4 vCPUs (AMD EPYC), summing to 22 s.", "Together these used 93 vCPU-minutes."]}}